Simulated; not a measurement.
{"formula": "CsNa2Ca2F7", "space_group": "I4/mmm", "property": "spin–orbit splittings at the band edges", "method": {"name": "r²SCAN with spin–orbit coupling", "program": "dft", "known_error": "In our tests on 11 semiconductors with no atom heavier than tellurium, r²SCAN's split-off energies were typically 5% under the measured ones (in Carrier and Wei, arXiv:cond-mat/0403409), while its gaps are usually too narrow, and its spin splittings have had only one test against measurement (Sakano et al., arXiv:1205.3005)."}, "notes": ["The bands, and so the gap, were made self-consistent with spin–orbit coupling, with no atom moved.", "The crystal has an inversion, which with time reversal keeps every level twofold, so no band's spins are split.", "Coordinates of k are in the reciprocal axes of the conventional cell.", "The remaining notes are on the crystal's structure and ground state.", "The gap of a halide in r²SCAN is typically 25 to 35% too narrow, by our tests."], "structure": {"cell": {"a": 4.513, "c": 19.023}, "sites": [["Cs", "2a", 0, 0, 0], ["Na", "4d", 0, 0.5, 0.25], ["Ca", "4e", 0, 0, 0.3827], ["F", "2b", 0, 0, 0.5], ["F", "4e", 0, 0, 0.2653], ["F", "8g", 0, 0.5, 0.1226]], "relaxed_in": "r²SCAN", "starting_structure": "a calculated one from the Alexandria database"}, "values": {"r²SCAN_gap_without_the_coupling_eV": 7.46, "r²SCAN_gap_with_the_coupling_eV": 7.46, "valence_top_at": "near k = (0.5, 0.5, 0.33)", "conduction_bottom_at": "Γ", "valence_spin_splitting_meV": 0, "valence_spin_splitting_coefficient_α_eV_Å": 0, "conduction_spin_splitting_meV": 0, "conduction_spin_splitting_coefficient_α_eV_Å": 0}, "ground_state": {"method": "r²SCAN", "program": "dft", "energy_above_hull_meV_per_atom": 42, "magnetic_order": "none"}, "notes_on_the_results": {"notes": ["Without the coupling, neither edge is a threefold level that lies clear of the other bands, so no split-off energy is given."]}, "run_times": {"this_property": ["r²SCAN+SOC single point with band energies (12 atoms, 75 k-points, with a search for the band edges over many further k-points): 13 s on 16 vCPUs (Intel Xeon)."]}}